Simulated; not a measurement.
{"formula": "Rb2TlMgF5", "space_group": "Immm", "property": "spin–orbit splittings at the band edges", "method": {"name": "r²SCAN with spin–orbit coupling", "program": "dft", "known_error": "In our tests on 11 semiconductors with no atom heavier than tellurium, r²SCAN's split-off energies were typically 5% under the measured ones (in Carrier and Wei, arXiv:cond-mat/0403409), while its gaps are usually too narrow, and its spin splittings have had only one test against measurement (Sakano et al., arXiv:1205.3005)."}, "notes": ["The bands, and so the gap, were made self-consistent with spin–orbit coupling, with no atom moved.", "The crystal has an inversion, which with time reversal keeps every level twofold, so no band's spins are split.", "Coordinates of k are in the reciprocal axes of the conventional cell.", "The remaining notes are on the crystal's structure and ground state.", "Without spin–orbit coupling, the gap in r²SCAN of a halide of Tl or Pb is typically about 10% too narrow.", "With spin–orbit coupling a gap in r²SCAN is usually too narrow, so it needn't be nearer the real one than the gap without."], "values": {"r²SCAN_gap_without_the_coupling_eV": 4.73, "r²SCAN_gap_with_the_coupling_eV": 4.57, "valence_top_at": "zone-boundary point k = (0, 0.5, 0.5)", "conduction_bottom_at": "zone-boundary point k = (0, 0, 1)", "valence_spin_splitting_meV": 0, "valence_spin_splitting_coefficient_α_eV_Å": 0, "conduction_spin_splitting_meV": 0, "conduction_spin_splitting_coefficient_α_eV_Å": 0}, "structure": {"cell": {"a": 3.998, "b": 6.229, "c": 12.791}, "sites": [["Rb", "4i", 0, 0, 0.2819], ["Tl", "2b", 0, 0.5, 0.5], ["Mg", "2d", 0.5, 0, 0.5], ["F", "2c", 0.5, 0.5, 0], ["F", "8l", 0, 0.2734, 0.1123]], "relaxed_in": "r²SCAN", "starting_structure": "a calculated one from the Alexandria database"}, "ground_state": {"method": "r²SCAN", "program": "dft", "energy_above_hull_meV_per_atom": 52, "magnetic_order": "none"}, "notes_on_the_results": {"notes": ["Without the coupling, neither edge is a threefold level that lies clear of the other bands, so no split-off energy is given."]}, "run_times": {"this_property": ["r²SCAN+SOC single point with band energies (9 atoms, 72 k-points, with a search for the band edges over many further k-points): 9 s on 16 vCPUs (Intel Xeon)."]}}